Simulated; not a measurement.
{"formula": "Ba4SrTe5", "space_group": "R-3m", "property": "spin–orbit splittings at the band edges", "method": {"name": "r²SCAN with spin–orbit coupling", "program": "dft", "known_error": "In our tests on 11 semiconductors with no atom heavier than tellurium, r²SCAN's split-off energies were typically 5% under the measured ones (in Carrier and Wei, arXiv:cond-mat/0403409), while its gaps are usually too narrow, and its spin splittings have had only one test against measurement (Sakano et al., arXiv:1205.3005)."}, "notes": ["The bands, and so the gap, were made self-consistent with spin–orbit coupling, with no atom moved.", "The crystal has an inversion, which with time reversal keeps every level twofold, so no band's spins are split.", "Coordinates of k are in the reciprocal axes of the conventional cell.", "The remaining notes are on the crystal's structure and ground state.", "The gap in r²SCAN+rVV10 is typically 20 to 30% too narrow, by our tests.", "With spin–orbit coupling a gap in r²SCAN+rVV10 is usually too narrow, so it needn't be nearer the real one than the gap without."], "caution": "The crystal's structure or ground state is in some doubt; see the notes after the results.", "structure": {"cell": {"a": 4.91, "c": 60.21}, "sites": [["Ba", "6c", 0, 0, 0.2007], ["Ba", "6c", 0, 0, 0.398], ["Sr", "3a", 0, 0, 0], ["Te", "3b", 0, 0, 0.5], ["Te", "6c", 0, 0, 0.0987], ["Te", "6c", 0, 0, 0.3026]], "relaxed_in": "r²SCAN+rVV10", "starting_structure": "a guess, made by putting other elements into another crystal's structure, and relaxing or resizing it with learned potentials"}, "values": {"r²SCAN_gap_without_the_coupling_eV": 1.95, "r²SCAN_gap_with_the_coupling_eV": 1.7, "valence_top_at": "Γ", "conduction_bottom_at": "zone-boundary point k = (0, 0.5, 1)", "valence_spin_splitting_meV": 0, "valence_spin_splitting_coefficient_α_eV_Å": 0, "conduction_spin_splitting_meV": 0, "conduction_spin_splitting_coefficient_α_eV_Å": 0}, "ground_state": {"method": "r²SCAN+rVV10", "program": "dft", "energy_above_hull_meV_per_atom": 5, "magnetic_order": "none"}, "notes_on_the_results": {"notes": ["Without the coupling, the valence edge at Γ has three levels within 19 meV. With it, the second pair of levels there lies 13 meV lower than the first, and the third 499 meV lower. The closest fit to one threefold level has a split-off energy of 493 meV. That doesn't count as a value, since without the coupling another level lies 451 meV lower, and the coupling here may be strong enough to mingle the two.", "Without the coupling, the conduction edge isn't a threefold level that lies clear of the other bands, so it gets no split-off energy.", "The remaining notes are on the crystal's structure and ground state.", "Learned potentials relaxed some other structures of this formula and put them higher, and DFT didn't calculate them, so one may still be lower."]}, "run_times": {"this_property": ["r²SCAN single point, 2 runs (10 atoms): 7 s (25 k-points) and 14 s (121 k-points) on 4 vCPUs (AMD EPYC).", "r²SCAN single point with band energies, 3 runs (10 atoms, 25 k-points): from 11 s (bands at 21 k-points) to 21 s (bands at 37 k-points) on 4 vCPUs (AMD EPYC), summing to 53 s.", "r²SCAN+SOC single point with band energies (10 atoms, 25 k-points, with a search for the band edges over many further k-points): 18 s on 16 vCPUs (AMD EPYC).", "Together these used 9.7 vCPU-minutes."]}}